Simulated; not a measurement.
{"what": "The passage of one Rh atom through monolayer 1T-PtSe₂ with one Se vacancy in the upper face.", "series": ["Metals through monolayer 1T-PtSe₂ with one Se vacancy in the upper face (the metal changes)", "Rh through openings in monolayer 1T-PtSe₂ (the opening changes)", "Rh through sheets with one chalcogen vacancy in the upper face (the sheet changes)"], "method": "Plane-wave PAW DFT in our DFT code, with a smooth cutoff about 570 eV, Gaussian smearing of 0.01 eV, a dipole correction and a search for lower electronic states at each minimum and top. Structures, and every value that names no other method, are from r²SCAN+rVV10 on Γ alone, at its own lattice constant. The values of HSE06+rVV10, rev-vdW-DF2, RPBE are single points at those structures, and not their own minima or saddles. HSE06's rVV10 has our DFT code's own fitted damping. RPBE has no dispersion. Each value under energies includes the change that r²SCAN+rVV10 gave on a Γ-centred 3×3 k-mesh. The periodic cell is neutral, with one guest, and the sheet free-standing, with no substrate, metal film or field. Energies are static, with no zero-point or thermal terms, and with collinear spin and no spin–orbit coupling.", "search": "The learned potential PET-MAD-S 1.6 proposed the structures: it dropped the atom on up to ten spots of each face (or of one, where they're alike) and put it at 16 random places in the sheet, all within 2.7 Å of the defect's middle, and relaxed 14 ways through, of which 3 had their minima relaxed in DFT. The minima and tops given here were then relaxed in r²SCAN+rVV10, with every atom free and the cell fixed, the tops by a climbing elastic band. The atom was also dropped into the widest channel in r²SCAN+rVV10 itself. The path is the lowest over all those hops, which may be joined through copies by symmetry. Hops that looked far lower than the highest weren't climbed. No path was tried on which the atom stays behind in place of one of the sheet's, so a lower route may exist.", "lab_check": "The barriers are unchecked, as we found no measured one for a metal's passage through a known opening. Against related measurements, mostly on supported sheets or bulk crystals, r²SCAN+rVV10 missed two of our marks. Taking a top under the free atom's energy plus 0.3 eV as passable, it gave 4 of 5 reported outcomes (3 of them inferred with DFT's help), but not the only one that was blocked, Au at bilayer silica. For K on graphene it gave a binding 46% (0.46 eV) stronger, and a height just over 7% lower, than those on graphite, against marks of 25% and 7%. It met our marks on 6 bond lengths in graphene's holes (1.2% off on average; 4 are EXAFS fits of N-doped carbon powders) and on adatoms' sites and magnetism (5 of 6 right, but not Co's site).", "known_errors": "The search can miss a lower path or minimum. A second one, with other random starts and twice the effort, moved 5 of 58 random cases' barriers by over 0.1 eV: one down by 0.4 eV (53%), and four up by 8 to 14%. Another learned potential led DFT to a barrier over 0.1 eV lower in 2 of 27 (by 4 to 5%), and to such a deeper minimum in 1 of 28 (by 7% of its binding). Cells about twice as large moved 10 barriers by 0.05 eV on average (1.5% of their mean, but 45% of the smallest), and their binding energies by up to 7%, though the cases that depend most on the k-mesh weren't among them. In 4 cases VASP, on the same structures, differed by up to 0.02 eV in the barrier (at most 8%) and up to 0.13 eV in the binding energy (29% of that one).", "definitions": "A minimum counts if the guest has pulled none of the sheet's atoms from its place and lies within 3.5 Å of the defect's axis, or else only where no other was found. A landing is the lowest such one that an atom dropped from that side relaxed into, which can lie within the sheet, or at which the proposed paths stopped at over 1.8 Å from the middle on that side, if the way from there has the same top. A barrier is the path's top over that landing, so it leaves out the energy to get away again afterwards. The binding energy is the free atom's and the empty sheet's, less that of the deepest minimum that counts, which needn't lie on the path. A height is over the sheet's middle plane, as that lies about the atom. The solid metal is fcc Rh.", "empty_sheet": {"cell": "Pt16Se31", "unstrained_lattice_constant_A": 3.684, "faces_are_alike": false, "widest_straight_channel_radius_to_the_nuclei_A": 2.09, "cell_moment_muB": {"r²SCAN+rVV10": 0.0, "HSE06+rVV10": 0.0, "rev-vdW-DF2": 0.0, "RPBE": 0.0}, "highest_filled_and_lowest_empty_level_from_the_upper_vacuum_eV": {"r²SCAN+rVV10": [-5.75, -4.65], "HSE06+rVV10": [-5.93, -4.52]}, "about": "This is the lowest form that was found from starts near the plain cut. One whose atoms have hopped to other sites could be lower.", "largest_move_as_the_opening_relaxed_A": 0.09}, "free_atom_moment_muB": {"r²SCAN+rVV10": 3.0, "HSE06+rVV10": 3.0, "rev-vdW-DF2": 3.0, "RPBE": 3.0}, "outcome": "On the way from below the atom meets a trap, out of which it has to climb about 2.3 eV in r²SCAN+rVV10, more than the barrier from that side.", "energies": {"barrier_from_above_eV": {"r²SCAN+rVV10": 2.28, "HSE06+rVV10": 2.44, "rev-vdW-DF2": 1.99, "RPBE": 2.1}, "barrier_from_below_eV": {"r²SCAN+rVV10": 0.86, "HSE06+rVV10": 0.98, "rev-vdW-DF2": 0.92, "RPBE": 1.22}, "binding_energy_eV": {"r²SCAN+rVV10": 5.01, "HSE06+rVV10": 4.7, "rev-vdW-DF2": 4.97, "RPBE": 3.9}, "top_over_the_free_atom_eV": {"r²SCAN+rVV10": -2.73, "HSE06+rVV10": -2.26, "rev-vdW-DF2": -2.99, "RPBE": -1.8}, "deepest_minimum_over_the_solid_metal_eV": {"r²SCAN+rVV10": 0.78}, "top_over_the_solid_metal_eV": {"r²SCAN+rVV10": 3.06}, "deepest_minimum_over_an_adatom_on_the_perfect_sheet_eV": {"r²SCAN+rVV10": -2.04, "HSE06+rVV10": -2.25, "rev-vdW-DF2": -1.58, "RPBE": -1.41}, "top_over_an_adatom_on_the_perfect_sheet_eV": {"r²SCAN+rVV10": 0.24, "HSE06+rVV10": 0.19, "rev-vdW-DF2": 0.41, "RPBE": 0.68}}, "agreement": {"barrier_from_above": "The 4 functionals span 0.45 eV (20% of r²SCAN+rVV10's value), and agree on the sign.", "binding_energy": "The 4 functionals span 1.11 eV (22% of r²SCAN+rVV10's value), and agree on the sign.", "top_over_the_free_atom": "The 4 functionals span 1.19 eV (44% of r²SCAN+rVV10's value), and agree on the sign."}, "rates": {"about": "log₁₀ of the passages a second of an atom at the upper landing, by Arrhenius's law with an assumed, and not calculated, attempt frequency of 10¹³ per second. It leaves out getting away on the far side, and the atom's leaving by easier ways.", "at_100_C": {"r²SCAN+rVV10": -17.8, "HSE06+rVV10": -20.0, "rev-vdW-DF2": -13.9, "RPBE": -15.4, "spread_in_decades": 6.1}, "at_400_C": {"r²SCAN+rVV10": -4.1, "HSE06+rVV10": -5.3, "rev-vdW-DF2": -1.9, "RPBE": -2.7, "spread_in_decades": 3.4}}, "landing_from_above": {"height_A": 1.31, "nearest_neighbours_A": {"Pt": [2.52, 2.52, 2.52]}, "guest_hirshfeld_moment_muB": 1.01, "guest_bader_charge_e": 0.27, "largest_move_of_a_sheet_atom_A": 0.07, "cell_moment_muB": {"r²SCAN+rVV10": 1.0, "HSE06+rVV10": 1.0, "rev-vdW-DF2": 1.0, "RPBE": 1.0}, "highest_filled_and_lowest_empty_level_from_the_upper_vacuum_eV": {"r²SCAN+rVV10": [-5.79, -4.93], "HSE06+rVV10": [-6.04, -4.16]}}, "landing_from_below": {"height_A": -2.47, "nearest_neighbours_A": {"Se": [2.32, 2.49, 2.49], "Pt": [2.69]}, "guest_hirshfeld_moment_muB": 0.81, "guest_bader_charge_e": 0.24, "sheet_bonds_opened": ["Pt–Se from 2.52 to 3.25 Å"], "largest_move_of_a_sheet_atom_A": 0.47, "cell_moment_muB": {"r²SCAN+rVV10": 1.0, "HSE06+rVV10": 1.0, "rev-vdW-DF2": 1.0, "RPBE": 1.0}, "highest_filled_and_lowest_empty_level_from_the_upper_vacuum_eV": {"r²SCAN+rVV10": [-5.5, -4.99], "HSE06+rVV10": [-5.71, -4.79]}}, "top_of_the_path": {"height_A": 0.45, "nearest_neighbours_A": {"Se": [2.38, 2.79], "Pt": [2.47, 2.55, 2.58]}, "guest_hirshfeld_moment_muB": 0.75, "guest_bader_charge_e": 0.26, "sheet_bonds_opened": ["Pt–Se from 2.47 to 3.26 Å"], "largest_move_of_a_sheet_atom_A": 0.86, "cell_moment_muB": {"r²SCAN+rVV10": 1.0, "HSE06+rVV10": 1.0, "rev-vdW-DF2": 1.0, "RPBE": 1.0}, "highest_filled_and_lowest_empty_level_from_the_upper_vacuum_eV": {"r²SCAN+rVV10": [-5.36, -4.84], "HSE06+rVV10": [-5.65, -4.75]}, "energy_of_bending_the_sheet_alone_eV": 2.63}, "lower_minimum_with_an_atom_of_the_sheet_out_of_its_place": {"under_the_deepest_that_counts_eV": 0.1, "height_A": -0.28, "from_the_axis_A": 2.23, "nearest_neighbours_A": {"Se": [2.45, 2.48, 2.49, 2.5, 2.51], "Pt": [2.52]}, "sheet_bonds_opened": ["Pt–Se from 2.47 to 3.37 Å", "Pt–Se from 2.50 to 3.50 Å", "Pt–Se from 2.52 to 4.97 Å", "Pt–Se from 2.47 to 3.38 Å", "Pt–Se from 2.50 to 3.51 Å"], "sheet_bonds_made": ["Pt–Pt from 3.62 to 2.55 Å", "Pt–Pt from 3.62 to 2.55 Å"]}, "path": {"about": "From above to below, in r²SCAN+rVV10, without the finer mesh. Energies count from the landing from above, and the images' include the smearing's entropy.", "steps": [{"minimum_eV": 0.0, "height_A": 1.31, "nearest_neighbours_A": {"Pt": [2.52, 2.52, 2.52]}}, {"hop": "climbed", "top_eV": 2.25, "images_height_A": [1.31, 0.45, 0.19, 0.12, 0.09], "images_eV": [0.0, 2.25, 2.1, 1.82, 1.6], "images_cell_moment_muB": [1.0, 1.0, 1.0, 1.0, 1.0]}, {"minimum_eV": 1.6, "height_A": 0.09, "nearest_neighbours_A": {"Se": [2.37, 2.37], "Pt": [2.51, 2.73, 2.73]}}, {"hop": "climbed", "top_eV": 1.74, "images_height_A": [0.09, -0.1, -0.42, -0.43, -0.29], "images_eV": [1.6, 1.74, 1.64, 1.56, 1.43], "images_cell_moment_muB": [1.0, 1.0, 1.0, 1.0, 1.0]}, {"minimum_eV": 1.43, "height_A": -0.29, "nearest_neighbours_A": {"Se": [2.34, 2.39, 2.46, 2.79], "Pt": [2.57]}}, {"hop": "climbed", "top_eV": 2.02, "images_height_A": [-0.29, -0.64, -1.99, -1.91, -1.4, -0.69, -0.29], "images_eV": [1.43, 1.65, 2.02, 1.82, 1.83, 0.34, -0.1], "images_cell_moment_muB": [1.0, 1.0, 1.0, 1.0, 3.0, 1.0, 1.0]}, {"minimum_eV": -0.1, "height_A": -0.29, "nearest_neighbours_A": {"Se": [2.45, 2.48, 2.49, 2.5, 2.51], "Pt": [2.52]}}, {"hop": "climbed", "top_eV": 2.05, "images_height_A": [-0.29, -0.68, -1.19, -1.76, -2.15, -2.47], "images_eV": [-0.1, 0.32, 1.68, 2.05, 1.93, 1.44], "images_cell_moment_muB": [1.0, 1.0, 1.0, 3.0, 3.0, 1.0]}, {"minimum_eV": 1.44, "height_A": -2.47, "nearest_neighbours_A": {"Se": [2.32, 2.49, 2.49], "Pt": [2.69]}}], "crosses_this_far_from_the_axis_A": 0.8, "higher_paths_tops_eV": [2.47]}, "structures": {"about": "Cartesian positions in Å, from r²SCAN+rVV10, of the guest and of 24 of the sheet's atoms about its way.", "cell": [[14.737, 0.0, 0.0], [-7.368, 12.763, 0.0], [0.0, 0.0, 17.0]], "empty": ["Pt -1.81 1.04 -0.08", "Se -1.84 -1.06 -1.37", "Pt -3.67 4.24 0.03", "Se -1.80 3.12 1.31", "Se -3.71 2.14 -1.32", "Pt 0.00 -2.09 -0.08", "Se 1.81 -3.12 1.31", "Se 0.00 -4.29 -1.31", "Pt 1.81 1.04 -0.08", "Se 3.61 0.00 1.31", "Se 1.84 -1.06 -1.37", "Pt 0.00 4.24 -0.02", "Se 1.80 3.13 1.31", "Se 0.00 2.12 -1.37", "Se -1.85 5.31 -1.32", "Pt 3.67 -2.12 -0.02", "Pt 3.67 4.24 0.03", "Se 3.71 2.14 -1.32", "Se 1.85 5.31 -1.32", "Pt -5.50 1.06 0.03", "Se -3.61 0.00 1.31", "Se -5.52 -1.05 -1.32", "Pt -3.67 -2.12 -0.02", "Se -1.81 -3.12 1.31"], "landing_from_above": ["Rh 0.00 0.00 1.26", "Pt -1.85 1.07 -0.08", "Se -1.85 -1.07 -1.37", "Pt -3.68 4.25 0.02", "Se -1.81 3.14 1.31", "Se -3.76 2.17 -1.36", "Pt 0.00 -2.14 -0.08", "Se 1.81 -3.14 1.31", "Se 0.00 -4.34 -1.36", "Pt 1.85 1.07 -0.08", "Se 3.63 0.00 1.31", "Se 1.85 -1.07 -1.37", "Pt 0.00 4.25 -0.01", "Se 1.81 3.14 1.31", "Se 0.00 2.13 -1.37", "Se -1.85 5.32 -1.31", "Pt 3.68 -2.12 -0.01", "Pt 3.68 4.25 0.02", "Se 3.76 2.17 -1.36", "Se 1.85 5.32 -1.31", "Pt -5.52 1.06 0.03", "Se -3.63 0.00 1.31", "Se -5.53 -1.06 -1.31", "Pt -3.68 -2.12 -0.01", "Se -1.81 -3.14 1.31"], "landing_from_below": ["Rh -2.11 1.22 -2.41", "Pt -1.70 0.98 0.24", "Se -1.81 -0.99 -1.29", "Pt -3.68 4.24 -0.04", "Se -1.86 3.17 1.34", "Se -4.01 2.31 -1.64", "Pt 0.05 -2.10 -0.06", "Se 1.84 -3.15 1.33", "Se 0.01 -4.29 -1.31", "Pt 1.84 1.01 -0.06", "Se 3.65 -0.02 1.33", "Se 1.87 -1.08 -1.35", "Pt -0.02 4.23 0.00", "Se 1.80 3.11 1.31", "Se -0.05 2.06 -1.29", "Se -1.84 5.30 -1.34", "Pt 3.70 -2.14 0.01", "Pt 3.66 4.23 0.03", "Se 3.72 2.14 -1.31", "Se 1.84 5.30 -1.32", "Pt -5.51 1.07 -0.04", "Se -3.67 0.02 1.34", "Se -5.51 -1.06 -1.34", "Pt -3.68 -2.10 0.00", "Se -1.79 -3.11 1.31"], "top_of_the_path": ["Rh -0.25 0.42 0.43", "Pt -2.61 1.12 0.23", "Se -2.02 -0.95 -1.23", "Pt -3.73 4.34 -0.02", "Se -1.96 3.21 1.37", "Se -3.81 2.33 -1.48", "Pt 0.01 -2.06 -0.18", "Se 1.81 -3.07 1.22", "Se -0.02 -4.30 -1.37", "Pt 2.12 1.11 -0.21", "Se 3.77 0.01 1.25", "Se 1.93 -1.05 -1.45", "Pt -0.02 4.13 -0.02", "Se 1.90 3.10 1.27", "Se 0.12 1.97 -1.33", "Se -1.83 5.29 -1.34", "Pt 3.73 -2.12 -0.06", "Pt 3.73 4.25 -0.02", "Se 3.98 2.23 -1.47", "Se 1.84 5.25 -1.33", "Pt -5.47 1.06 0.09", "Se -3.93 -0.24 1.69", "Se -5.51 -1.08 -1.23", "Pt -3.73 -2.19 0.12", "Se -1.75 -3.13 1.32"]}, "run_times": ["relaxation with r²SCAN+rVV10 in our DFT code (3 atoms): 9 s on 8 vCPUs (AMD EPYC).", "starting structures, relaxed by the learned potential PET-MAD-S 1.6 (47 atoms): 26 s on 4 vCPUs (AMD EPYC).", "r²SCAN+rVV10 relaxations in our DFT code, with searches for lower electronic states, 29 runs (47 to 48 atoms): 102 to 644 s each on 16 vCPUs (AMD EPYC, Intel Xeon).", "a search for resting places and paths, by the learned potential PET-MAD-S 1.6 (48 atoms): 1,079 s on 8 vCPUs (AMD EPYC).", "r²SCAN+rVV10 climbing elastic band in our DFT code, with a search for lower electronic states at its top, 11 runs (48 atoms): 938 to 2,604 s each on 16 vCPUs (AMD EPYC, Intel Xeon).", "single points in our DFT code, with searches for lower electronic states, by r²SCAN+rVV10, rev-vdW-DF2, RPBE, 5 runs (1 to 48 atoms): 63 to 737 s each on 16 vCPUs (AMD EPYC).", "HSE06+rVV10 single point in our DFT code, started from r²SCAN+rVV10's, with searches for lower electronic states, 5 runs (1 to 48 atoms): 21 to 44 s each on one H200.", "single points in our DFT code, with searches for lower electronic states, by r²SCAN+rVV10 (47 atoms): 179 s on 16 vCPUs (AMD EPYC).", "r²SCAN+rVV10 relaxation of the solid metal in our DFT code (1 atoms): 12 s on 8 vCPUs (AMD EPYC)."]}